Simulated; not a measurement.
{"formula": "Zr5Ru6Al", "space_group": "Immm", "property": "optical response and colour of a metal", "method": {"name": "r²SCAN", "program": "dft", "known_error": "In our tests on 21 metals, its reflectance near 633 nm missed the measured one by 4 percentage points in the median, but by 19 to 28 in copper, TiN and AuAl₂, and in an earlier test by 38 in VN."}, "notes": ["The spectrum is that of independent particles, without local fields or spin–orbit coupling. The free electrons' damping isn't calculated, but taken as 0.1 eV. The transitions between bands are smeared by 0.1 eV, and their lifetimes, which would smooth peaks and dips, are left out.", "A reflectance is a flat surface's at normal incidence, and the colour is that of its mirror reflection in daylight. They and ε are means over polarisations. The film is free-standing and has that mean ε, and the sunlight is AM1.5G. The sphere is far smaller than the wavelength, and a value for a range is a mean over photon energy. The dip is the lowest clear local minimum from 390 to 750 nm, and its place is only rough.", "The lowest plasmon is taken as the first energy at which ε₁ rises through zero with an ε₂ under 2, or under 5 if that zero is sharp. The strongest peak of energy loss can lie far higher. Over 8 eV ε₁ often grazes zero, so the plasmon can be many eV wide, and another zero could have counted. Its energy hasn't been tested against measurement."], "values": {"unscreened_plasma_energy_of_free_electrons_eV": 3.77, "least_unscreened_plasma_energy_over_polarisations_eV": 3.51, "polarisation_of_plasmon_and_onset": "along b", "lowest_plasmon_eV": 13.37, "interband_onset_eV": null, "reflectance_percent": {"450 nm": 50, "550 nm": 49, "633 nm": 51, "650 nm": 51}, "permittivity_at_633_nm": {"ε1": 8.8, "ε2": 22}, "dip_in_reflectance": {"wavelength_nm": 500, "reflectance_percent": 48}, "interband_ε2": {"0.5 eV": 23, "0.75 eV": 22, "1 eV": 20, "1.25 eV": 27, "1.5 eV": 30, "2 eV": 21, "3 eV": 23, "5 eV": 16}, "colour_CIELAB": {"L*": 75, "a*": 2, "b*": -1, "C*": 2}, "sunlight_absorbed_by_an_opaque_piece_percent": 47, "daylight_through_a_10_nm_film_percent": 21, "width_of_hyperbolic_range_eV": 0.0, "absorption_of_a_small_sphere_in_water_um2_per_um3": {"400 to 700 nm": 8.8, "700 to 1350 nm": 3.7}, "mean_interband_ε2_from_800_to_2500_nm": 24}, "structure": {"cell": {"a": 4.546, "b": 6.453, "c": 13.657}, "sites": [["Zr", "2a", 0, 0, 0], ["Zr", "4i", 0, 0, 0.3421], ["Zr", "4j", 0.5, 0, 0.1689], ["Ru", "4h", 0, 0.2513, 0.5], ["Ru", "8l", 0, 0.2506, 0.166], ["Al", "2d", 0.5, 0, 0.5]], "relaxed_in": "r²SCAN", "starting_structure": "a calculated one from the Alexandria database"}, "ground_state": {"method": "r²SCAN", "program": "dft", "energy_above_hull_meV_per_atom": 0, "magnetic_order": "none"}, "notes_on_the_results": {"notes": ["The free electrons' plasma energy is 3.77 eV (3.7 along a, 4.0 along b and 3.5 along c). The plasmon is given for light polarised along b, where the crystal conducts best. That polarisation's ε₁ first rises through zero at 0.78 eV, but with an ε₂ of 21 that is too damped to count as a plasmon. The lowest zero that is sharp, or has little loss, is the plasmon at 13.37 eV.", "Up to 8 eV, the mean ε₂ of the transitions between bands has local peaks of 30 at 1.5 eV and 24 at 3.5 eV. For light polarised along b, the ε₂ of the transitions between bands is already over 1 at 0.3 eV, the lowest energy that is looked at, so no onset is given. A clear window, in which it stays under 1 just above the plasmon, is looked for only where the plasmon lies under 5 eV.", "The absorption of a small sphere of it in water has no strong, clear peak between 0.5 and 5 eV, but rises to 34 μm² per μm³ by 5 eV. The sphere's plasmon needs ε₁ near −3.5 and a small ε₂.", "From 3.81 eV to 4.20 eV, ε₁ is negative for one polarisation and positive for another, and that is the widest of several such stretches. But to count as hyperbolic it has to be larger in size than ε₂ in both, and no such range is 0.05 eV wide. Within that stretch it comes nearest at 3.88 eV, where ε is 0.95 + 23i along a, 1.0 + 22i along b and −1.1 + 23i along c."]}, "run_times": {"this_property": ["r²SCAN single point with independent-particle optics (12 atoms, 320 k-points, 160-point k-mesh for the optics, 195 bands, k·p interpolation between the k-points): 3.2 min on 4 vCPUs (AMD EPYC)."]}}